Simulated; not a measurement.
{"formula": "Bi4Te3", "space_group": "R-3m", "property": "relaxed structure and formation energy", "method": {"name": "r²SCAN+rVV10", "program": "dft", "known_error": "On layered crystals in our tests, it missed measured formation enthalpies by 0.08 eV per atom and volumes by 1.9% on average. Its competing phases and elements may have used one too. Put on one zero, their energies agreed within 0.13 meV per atom in nine of ten, but about one magnetic run in fifty ended in another state."}, "notes": ["The hull is built from a list of measured and predicted phases of these elements, in the same method. Most of those were relaxed by a learned potential and then loosely by DFT, which in a few left the potential's cell as it was.", "Without spin–orbit coupling, which lowers free atoms of Tl, Pb, Bi and Po, the cohesive energy is too high.", "A label such as Bi1 counts that element's sites, in the structure's order.", "The formation energy is relative to rhombohedral Bi and trigonal Te."], "caution": "Some of these results are doubtful; see the notes after them.", "structure": {"cell": {"a": 4.445, "c": 42.779}, "sites": [["Bi", "6c", 0, 0, 0.1474], ["Bi", "6c", 0, 0, 0.2865], ["Te", "3a", 0, 0, 0], ["Te", "6c", 0, 0, 0.4199]], "relaxed_in": "r²SCAN+rVV10", "before_relaxation": {"source": "a measured one from the Crystallography Open Database", "space_group": "R-3m", "cell": {"a": 4.451, "c": 41.888}, "sites": [["Bi", "6c", 0, 0, 0.146], ["Bi", "6c", 0, 0, 0.2828], ["Te", "3a", 0, 0, 0], ["Te", "6c", 0, 0, 0.426]]}}, "values": {"formation_energy_eV_per_atom": -0.194, "energy_above_hull_meV_per_atom": 0, "cohesive_energy_eV_per_atom": 2.72, "band_gap_eV": 0.0, "states_at_fermi_level_per_eV_per_atom": 0.02, "unenhanced_sommerfeld_coefficient_mJ_per_K2_per_mol_of_atoms": 0.05, "density_g_per_cm3": 8.29, "volume_Å3_per_atom": 34.86, "magnetic_order": "none", "formation_energy_with_spin_orbit_eV_per_atom": -0.149, "band_gap_with_spin_orbit_eV": 0.0, "states_at_fermi_level_with_spin_orbit_per_eV_per_atom": 0.02, "dimensions_of_bonding": 2, "is_polar": false, "nearest_neighbours_Å": {"Bi–Bi": 3.05, "Bi–Te": 3.08}, "neighbours": {"Bi1": "3 Bi at 3.05 Å and 3 Te at 3.66 Å", "Bi2": "6 Te (3 at 3.08 and 3 at 3.26 Å) [BiTe₆ octahedron, angles 86 to 92°]", "Te1": "6 Bi at 3.26 Å", "Te2": "6 Bi (3 at 3.08 and 3 at 3.66 Å)"}, "lowest_mixture_of_other_formulas": [{"formula": "Bi8Te7", "space_group": "P-3m1", "share_of_atoms": 0.918, "formation_energy_eV_per_atom": -0.211, "structure_is_from": "the Materials Project"}, {"formula": "Bi", "share_of_atoms": 0.082}], "energy_above_that_mixture_meV_per_atom": 0}, "measured": ["Measured at an unlisted temperature: a = 4.451 Å and c = 41.888 Å (Yamana et al., Acta Crystallographica B, 1979; COD 9011203). The relaxed volume is 1.9% larger. In the measured cell, the relaxed fractional coordinates put every atom within 0.26 Å of its measured place. One Bi atom's 3 nearest Te in the measured crystal lie at a mean of 3.41 Å, and in the relaxed one the same atoms lie at a mean of 3.65 Å. Either the calculation or the measurement may be at fault, since published coordinates are often much less sure than the cell.", "Measured: density 8.45 g/cm³ (pilsenite).", "Measured: volume 34.22 Å³/atom (diffraction)."], "notes_on_the_results": {"notes": ["DFT reaches this structure both by itself and after a learned potential has taken the relaxation's first steps. No distortion of lower symmetry was looked for, except any that an order of spins or orbitals brings, so the crystal may be unstable against one.", "Its filled and empty bands overlap or come close between the points of the k-mesh that was tried first. So its energy is from a series of denser meshes, the last two of which agree within 1 meV per atom.", "The values with spin–orbit coupling rest on a further run, with no atom moved. All the others leave it out. In our tests on four compounds of Pb, formation energies lay 0.12 eV per atom below measured enthalpies on average without the coupling, and 0.03 below with it. The coupling's change in the states at the Fermi level is only rough, above all near a band's edge, since its tetrahedra aren't corrected for the bands' curvature. The states vary steeply with energy near the Fermi level, so their average can be far from the density at that level itself.", "The states at the Fermi level are averaged over about 0.1 eV. Its bands overlap so little that this average may be what gives it most of them, so they and the Sommerfeld coefficient are only rough.", "Through its 3 Te, Bi1 shares edges with 3 Bi, and corners with 9 Bi (Bi–Te–Bi 75 to 168°). Through its 6 Te, Bi2 shares edges with 12 Bi, and corners with 6 Bi (Bi–Te–Bi 168 to 180°).", "The strongest bonds, judged by their lengths, form layers, and the shortest contact between those is Bi–Te at 3.66 Å.", "Another structure of this formula, in space group R-3m too, lies 1 meV per atom above the crystal, which counts as a tie, and has nearly the same volume.", "The relaxed crystal is itself among the listed phases, one from the Materials Project, and the Materials Project or the COD lists a sample in its space group.", "No moments survive from a start with parallel spins.", "It has no gap, as the valence and conduction bands overlap, by at least 0.03 eV.", "With spin–orbit coupling it has no gap, as the valence and conduction bands overlap by at least 0.02 eV. Without it there is none, as they overlap by at least 0.03 eV. The two overlaps come from different k-points, so a change in them needn't all be the coupling's.", "Its bands, in r²SCAN+rVV10, touch or overlap only slightly, and that functional can close a real gap."]}, "run_times": {"relaxation_and_ground_state": ["r²SCAN+rVV10 single point, 4 runs (7 atoms): from 9 s (49 k-points, spin-polarised) to 93 s (3,456 k-points) on 4 vCPUs, summing to 2.6 min.", "r²SCAN+rVV10 relaxation, 4 runs (7 atoms): from 6 s (49 k-points, 4 steps) to 2.1 min (432 k-points, 7 steps) on 4 vCPUs, summing to 2.7 min.", "r²SCAN+rVV10 relaxation, 3 runs (7 atoms): from 9 s (169 k-points, 7 steps) to 84 s (3,456 k-points, 6 steps) on 16 vCPUs, summing to 2.0 min.", "r²SCAN+rVV10 single point with band energies, 10 runs (7 atoms): from 8 s (98 k-points, bands at 35 k-points) to 54 s (196 k-points, bands at 340 k-points) on 4 vCPUs, summing to 3.1 min.", "r²SCAN+rVV10 single point with band energies (7 atoms, 98 k-points, bands at 341 k-points): 11 s on 16 vCPUs (AMD EPYC).", "r²SCAN+rVV10 single point with density of states (7 atoms, 100 k-points, 800-point k-mesh for the density of states): 25 s on 4 vCPUs (Intel Xeon).", "r²SCAN+rVV10+SOC single point with density of states (7 atoms, 100 k-points, 800-point k-mesh for the density of states): 4.5 min on 4 vCPUs (Intel Xeon).", "r²SCAN+rVV10+SOC single point with band energies (7 atoms, 100 k-points, bands at 11 k-points): 35 s on 4 vCPUs (Intel Xeon).", "Together these used 91 vCPU-minutes."]}}